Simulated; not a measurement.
{"formula": "HgCdS2", "space_group": "P3m1", "property": "effective masses", "method": {"name": "r²SCAN+rVV10 without spin–orbit coupling or phonons, as the bare bands' conductivity masses, averaged over each edge's carriers at 300 K", "program": "The DFT code and BoltzTraP2 26.3.1"}, "notes": ["A carrier's mass is the harmonic mean over directions.", "The distance to the next band is the least at one k-point, among the states within 0.1 eV of the edge.", "Spin–orbit coupling on its heavy atoms can change the masses markedly.", "Spin–orbit coupling splits a degenerate valence top, and can make the holes' density-of-states mass lighter.", "The remaining notes are on the crystal's structure and ground state.", "Without spin–orbit coupling, a narrow gap in r²SCAN+rVV10 of a compound of Sb, Te, Hg or Tl can be too wide as well as too narrow."], "caution": "Some of these results are doubtful; see the notes after them.", "structure": {"cell": {"a": 4.159, "c": 6.765}, "sites": [["Hg", "1a", 0, 0, 0], ["Cd", "1b", "1/3", "2/3", 0.497], ["S", "1a", 0, 0, 0.378], ["S", "1b", "1/3", "2/3", 0.8727]], "relaxed_in": "r²SCAN+rVV10", "starting_structure": "a calculated one, made by putting other elements into a structure from the Materials Project or the Crystallography Open Database and relaxing it with the learned potential PET-OMat"}, "values": {"electron_mass_mₑ": 0.085, "electron_masses_by_direction_mₑ": {"in the ab plane": 0.082, "along c": 0.093}, "electron_density_of_states_mass_mₑ": 0.078, "effective_density_of_conduction_states_at_300_K_per_cm3": 5.5e+17, "conduction_bottom_at": "Γ", "distance_to_the_next_conduction_band_eV": 1.85, "hole_mass_mₑ": 0.96, "hole_masses_by_direction_mₑ": {"in the ab plane": 0.8, "along c": 1.6}, "hole_density_of_states_mass_mₑ": 1.5, "effective_density_of_valence_states_at_300_K_per_cm3": 4.7e+19, "valence_top_at": "Γ", "distance_to_the_next_valence_band_eV": 0.0}, "ground_state": {"method": "r²SCAN+rVV10", "program": "dft", "energy_above_hull_meV_per_atom": 25, "magnetic_order": "none"}, "notes_on_the_results": {"notes": ["Two bands meet at the valence top.", "The gap of these bands, 0.55 eV, is well under HSE06's with spin–orbit coupling, 1.16, so a light band's mass is probably too light."], "on_the_method": {"known_error": "These bands' gap is far from HSE06's, which our tests don't cover, and a light band's mass can then be off by a factor of two or more."}}, "run_times": {"this_property": ["r²SCAN+rVV10 single point with band energies, 6 runs (4 atoms, 288 k-points): from 11 s (bands at 72 k-points) to 18 s (bands at 320 k-points) on 4 vCPUs (AMD EPYC), summing to 81 s.", "BoltzTraP2, band interpolation and Boltzmann transport (4 atoms, 4 bands, 277 irreducible k-points): 33 s on 4 vCPUs (AMD EPYC).", "Together these used 7.6 vCPU-minutes."]}}